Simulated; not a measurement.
{"formula": "BaCu4O4", "space_group": "P4/nbm", "property": "band gap", "method": {"name": "HSE06, without phonons or spin–orbit coupling", "program": "dft", "known_error": "In our tests HSE06 and r²SCAN disagreed on which magnets are half-metals, as on Co₂MnSi and Co₂FeSi, and we have no test of one spin's gap against measurement."}, "notes": ["HSE06 exaggerates a metal's splitting of the spins, and can make a half-metal of one that really has no such gap, or no moments.", "The calculation keeps the crystal's symmetry, so it could miss a gap that needs orbitals or charges to order, or atoms to pair.", "The remaining notes are on the crystal's structure and ground state.", "r²SCAN binds monovalent Cu in oxides too weakly against divalent Cu and the metal, by about 0.1 eV for each Cu atom in our test against measurement. So it makes Cu₂O unstable against CuO and Cu, though the real one is stable.", "Without a U, r²SCAN can turn an insulating oxide or halide with moments into a metal.", "r²SCAN can give a metal moments that are too large, or that the real one lacks, and can choose the wrong order."], "caution": "The crystal's structure or ground state is in some doubt; see the notes after the results.", "structure": {"origin_choice": 2, "cell": {"a": 6.396, "c": 6.51}, "sites": [["Ba", "2a", 0.25, 0.25, 0], ["Cu", "4f", 0, 0, 0.5], ["Cu", "4h", 0.75, 0.25, 0.2911], ["O", "8m", 0.0537, 0.9463, 0.2351]], "relaxed_in": "r²SCAN", "starting_structure": "a calculated one from the Materials Project"}, "values": {"band_gap_eV": 0.0, "gap_of_one_spin_eV": 3.08, "sizes_of_the_largest_moments_within_atomic_spheres_μB": {"Cu": 0.44, "O": 0.11}}, "ground_state": {"method": "r²SCAN", "program": "dft", "energy_above_hull_meV_per_atom": 66, "band_gap_eV": 0.0, "magnetic_order": "ferromagnetic", "kind_of_order_is_decided_in_this_method": false}, "notes_on_the_results": {"notes": ["It is a half-metal in HSE06: the majority spin has a gap of 3.08 eV, with the Fermi level about 0.7 eV above the gap's lower edge.", "In r²SCAN it is a half-metal too.", "The remaining notes are on the crystal's structure and ground state.", "The magnetic order is undecided, since the lowest states are too close to rank with confidence."]}, "run_times": {"this_property": ["HSE06 single point with band energies, 2 runs (18 atoms, 54 k-points, bands at 6 k-points, spin-polarised): 3.9 to 4.7 min each on 16 vCPUs (AMD EPYC).", "PBEsol+U single point, 2 runs (18 atoms, 3×3×3 k-mesh, spin-polarised): 9 to 10 s each on 4 vCPUs (Intel Xeon).", "PBEsol+U search for the lowest filling of the orbitals (18 atoms, 3×3×3 k-mesh, spin-polarised, light settings): 2.4 min on 4 vCPUs (AMD EPYC 7R43).", "Together these used 2.5 vCPU-hours."]}}